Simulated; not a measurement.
{"film": "amorphous GeSe", "guest": "Ca", "charge": "0", "method": "Plane-wave PAW DFT in our DFT code, at Γ, in fixed periodic cells with one added atom of the guest. Many starts were proposed by a learned potential, and r²SCAN found every structure here, with a cutoff of 330 eV, coarse grids and a held total spin. Energies are single points at those structures, with a free spin and the program's search for lower electronic states, in r²SCAN, r²SCAN+rVV10 and PBEsol at 570 eV, and in HSE06 and DD-PBE0 at 510 eV. (The cutoffs are smooth, and the program's warnings quote their upper ends, 10% higher.) Another method may prefer another site, spin or path than r²SCAN's. DD-PBE0 is PBE0 with 1/ε∞ of exact exchange, here 0.11. A full shell with a wide gap was tested for a magnetic state only in r²SCAN. There is no spin–orbit coupling, and no thermal or zero-point term. A cell's highest filled and lowest empty Kohn–Sham levels are given where they lie at the guest, shifted for its images, which can put them outside the gap.", "cells": "The film is modelled by 6 periodic cells, with no surface, which were chosen from 10 for a low energy and a wide gap. First a learned NEP potential quenched them from the melt at a median rate of about 0.5 K/ps under 0.3 GPa, and the learned PET-MAD-S 1.6 annealed those. r²SCAN, in an earlier build of our DFT code, then aged each by keeping whichever of over 100 local disturbances lowered it, and r²SCAN+rVV10 relaxed it to zero stress. This record uses 2 of them.", "check_against_measurements": "This film and charge haven't been checked. In the method's main check, which it missed, singly charged ions' barriers in SiO₂ and As₂Se₃ were about a quarter too low. Six looser comparisons were from 56% too low to 31% too high, and four disputed or doubtful measurements were missed by factors of 2 to 9.", "known_errors": "Cells' barriers scatter by a median 21% of their mean. A missed chain leaves a barrier too high, and a missed site too low. Searched twice as hard from another seed, 11 barriers under 2.8 eV moved by a mean of 7% (37% at worst). Higher ones are usually too high: 11 moved by a mean of 12% (39% at worst), mostly downwards. The RPA, at r²SCAN's structures, differed from 113 full shells' barriers by a mean of 4%, and VASP's r²SCAN from 14 barriers by 1%. In cells four times as large, 9 barriers at charge +1 moved by a mean of 1.4%, and 3 other saddles weren't found again. Real films have rarer and deeper traps, and other defects, than a few small cells do.", "film_alone": {"atoms_in_a_cell": {"Ge": 52, "Se": 52}, "density_g_per_cm3": 4.72, "r²SCAN_permittivity_at_Γ_as_a_median_of_three_cells": {"static": 15.19, "optical": 8.98}, "gap_at_Γ_eV": {"r²SCAN": 0.98, "r²SCAN+rVV10": 0.97, "PBEsol": 0.78, "HSE06": 1.33, "DD-PBE0": 1.3}}, "definitions": "A cell's barrier is the highest top on the lowest chain of hops found that takes the guest from its lowest site to a site at least 10 Å away, and counts from the lowest site. The search, in r²SCAN, pulled the guest from the low sites in many directions, ran elastic bands between some of them, converged the saddles that mattered, and relaxed to both sides of each. The other methods were run only at the first site and r²SCAN's one or two highest tops, so they can miss their own highest. It's that atom's own barrier, with no field and no other defect. The charge is the whole cell's, and the barrier has no correction for its images. The film's strain energy is that of its atoms as they stand, with the guest taken away, over the untouched film. Its lasting change compares the last site with the first, each emptied and relaxed. Two of the film's atoms count as bonded up to 0.33 Å over their covalent radii's sum, unless both are Si, Ge, B or P and they share two or more N, O or C neighbours. A bond is listed as broken or made only if their distance also changes by over 0.5 Å, and a metal's contacts with metals, Si or Ge aren't listed.", "this_charge's_mean_energy_over_the_stablest_at_mid-gap_eV": {"r²SCAN": 0.0, "HSE06": 0.0}, "mean_barrier_eV": {"r²SCAN": 0.91, "r²SCAN+rVV10": 0.91, "PBEsol": 0.88, "HSE06": 0.94, "DD-PBE0": 0.92}, "methods_spread_percent_of_r²SCAN's": 7, "methods_agree_on_the_cells'_order": true, "rates": {"about": "log₁₀ of the rate a second of such a move, from each method's mean barrier, with an assumed prefactor of 10¹³ a second, no field, and the film and the charge unchanged. An error of 0.2 eV is 1.5 powers of ten at 400 °C.", "100 °C": {"r²SCAN": 0.7, "r²SCAN+rVV10": 0.7, "PBEsol": 1.1, "HSE06": 0.3, "DD-PBE0": 0.6, "r²SCAN's_slowest_and_fastest_cells": [0.4, 0.9]}, "400 °C": {"r²SCAN": 6.2, "r²SCAN+rVV10": 6.2, "PBEsol": 6.4, "HSE06": 6.0, "DD-PBE0": 6.1, "r²SCAN's_slowest_and_fastest_cells": [6.0, 6.3]}}, "by_cell": {"cell 1": {"search": "144 pulls and 7 bands met 47 sites and 8 converged saddles, in 5,255 force calls, of which the last 3,681 gained little or nothing.", "barrier_eV": {"r²SCAN": 0.89, "r²SCAN+rVV10": 0.9, "PBEsol": 0.84, "HSE06": 0.96, "DD-PBE0": 0.89}, "r²SCAN": {"lowest_site": {"film's_bonds_changed": {"broken": {"Ge–Se": 3}, "made": {"Ge–Ge": 1, "Ge–Se": 2}}, "neighbours_Å": "Se 2.93, Se 2.93, Se 2.96, Se 2.98, Se 2.98, Se 3.10", "guest's_Bader_charge_e": 1.51, "cell's_moment_μB": 0, "film's_strain_energy_eV": 1.39, "atoms_within_3.6_Å_of_the_guest_xyz": "Se 1.23 -0.49 -2.61; Se -1.17 0.79 2.57; Se -2.42 -1.29 -1.12; Se -0.97 2.20 -1.76; Se 1.24 -2.23 1.54; Se 2.30 2.09 0.06"}, "highest_top": {"distance_from_the_lowest_site_Å": 5.2, "film's_bonds_changed_since_then": "none", "neighbours_Å": "Se 2.77, Se 2.85, Se 2.88, Ge 2.88, Ge 3.04", "guest's_Bader_charge_e": 1.48, "cell's_moment_μB": 0, "film's_strain_energy_eV": 1.43, "atoms_within_3.6_Å_of_the_guest_xyz": "Se -2.25 1.06 1.23; Se 2.29 1.36 -1.03; Se -0.18 -2.84 -0.44; Ge 1.77 -1.95 1.17; Ge -1.66 2.44 -0.72"}, "hops": [{"top_eV": 0.46, "neighbours_at_the_top_Å": "Se 2.83, Se 2.88, Se 2.94, Se 3.00, Se 3.11, Ge 3.54", "next_site_eV": 0.36, "neighbours_there_Å": "Se 2.82, Se 2.89, Se 2.90, Se 2.99, Se 3.11, Ge 3.15", "guest_moves_Å": 2.7, "film's_largest_move_Å": 0.5, "lesser_sites_passed": 2}, {"top_eV": 0.89, "neighbours_at_the_top_Å": "Se 2.77, Se 2.85, Se 2.88, Ge 2.88, Ge 3.04", "next_site_eV": 0.22, "neighbours_there_Å": "Se 2.92, Se 2.96, Se 3.02, Se 3.02, Se 3.05, Se 3.12, Ge 3.14, Ge 3.51", "guest_moves_Å": 5.2, "film's_largest_move_Å": 0.9, "lesser_sites_passed": 2}, {"top_eV": 0.58, "neighbours_at_the_top_Å": "Se 2.85, Se 2.89, Se 2.90, Se 2.99", "next_site_eV": 0.29, "neighbours_there_Å": "Se 2.88, Se 2.97, Se 3.02, Se 3.06, Se 3.21, Se 3.21", "guest_moves_Å": 3.6, "film's_largest_move_Å": 1.4, "lesser_sites_passed": 1}, {"top_eV": 0.89, "neighbours_at_the_top_Å": "Se 2.88, Se 3.05, Se 3.05, Ge 3.13, Se 3.19, Se 3.32", "next_site_eV": 0.63, "neighbours_there_Å": "Se 2.96, Se 3.04, Se 3.05, Se 3.13, Se 3.18, Se 3.27, Ge 3.36", "guest_moves_Å": 3.8, "film's_largest_move_Å": 0.9, "lesser_sites_passed": 1}], "film's_bonds_changed_at_the_end": {"broken": {"Ge–Se": 1}, "made": {"Ge–Se": 1}}, "lasting_change_in_the_film_eV": -0.49}}, "cell 2": {"search": "195 pulls and 23 bands met 89 sites and 25 converged saddles, in 8,640 force calls, of which the last 3,671 gained little or nothing.", "barrier_eV": {"r²SCAN": 0.93, "r²SCAN+rVV10": 0.93, "PBEsol": 0.91, "HSE06": 0.92, "DD-PBE0": 0.96}, "r²SCAN": {"lowest_site": {"film's_bonds_changed": {"broken": {"Ge–Ge": 1, "Ge–Se": 3}, "made": {"Ge–Se": 4, "Ge–Ge": 1}}, "neighbours_Å": "Se 2.89, Se 2.94, Se 2.97, Se 3.16, Ge 3.22, Se 3.28, Se 3.29", "guest's_Bader_charge_e": 1.52, "cell's_moment_μB": 0, "film's_strain_energy_eV": 1.42, "atoms_within_3.6_Å_of_the_guest_xyz": "Se 2.77 -0.23 -0.79; Se -1.66 -0.31 -2.41; Se -2.74 -0.36 1.10; Se -0.57 -3.08 -0.37; Ge -1.23 2.94 0.45; Se -0.14 -1.43 2.95; Se 0.60 2.55 -2.00"}, "highest_top": {"distance_from_the_lowest_site_Å": 2.4, "film's_bonds_changed_since_then": {"broken": {"Ge–Se": 1}, "made": {"Ge–Se": 1}}, "neighbours_Å": "Se 2.77, Se 2.90, Se 3.03, Ge 3.04, Se 3.13, Se 3.28, Ge 3.30, Ge 3.50", "guest's_Bader_charge_e": 1.5, "cell's_moment_μB": 0, "film's_strain_energy_eV": 1.84, "atoms_within_3.6_Å_of_the_guest_xyz": "Se 1.25 -0.50 -2.43; Se -0.75 2.77 0.42; Se 0.51 0.56 2.94; Ge 0.23 -1.75 2.47; Se 3.09 -0.02 0.52; Se -2.06 -1.66 1.93; Ge 1.28 -3.00 0.49; Ge -1.81 1.67 2.49"}, "hops": [{"top_eV": 0.93, "neighbours_at_the_top_Å": "Se 2.77, Se 2.90, Se 3.03, Ge 3.04, Se 3.13, Se 3.28, Ge 3.30, Ge 3.50", "next_site_eV": 0.23, "neighbours_there_Å": "Se 2.82, Se 2.85, Se 2.90, Se 3.07, Se 3.13, Se 3.35, Ge 3.42", "guest_moves_Å": 4.5, "film's_largest_move_Å": 0.6, "lesser_sites_passed": 3}, {"top_eV": 0.85, "neighbours_at_the_top_Å": "Se 2.76, Ge 2.86, Se 2.88, Se 2.90, Se 3.00, Ge 3.39", "next_site_eV": 0.59, "neighbours_there_Å": "Se 2.88, Se 2.90, Se 2.92, Ge 2.97, Se 2.98, Ge 3.22, Se 3.30", "guest_moves_Å": 4.7, "film's_largest_move_Å": 0.8}, {"top_eV": 0.71, "neighbours_at_the_top_Å": "Se 2.79, Ge 2.81, Se 3.05, Se 3.12, Se 3.13, Se 3.24", "next_site_eV": 0.18, "neighbours_there_Å": "Se 2.86, Se 2.89, Ge 2.92, Se 2.97, Se 2.97, Ge 3.09", "guest_moves_Å": 2.5, "film's_largest_move_Å": 1.0}], "film's_bonds_changed_at_the_end": "none", "lasting_change_in_the_film_eV": 0.0}}}, "run_times": ["further relaxations at one charge, in r²SCAN at the searches' cutoff, in our DFT code, 2 runs (105 atoms): 106 to 127 s each on one H100.", "a stretch of the search for hops, in r²SCAN at the searches' cutoff, in our DFT code, 2 runs (105 atoms): 719 to 1,163 s each on one H100.", "single points in r²SCAN, with the search for lower states, in our DFT code, 7 runs (104 to 105 atoms): 349 to 3,130 s each on 8 vCPUs (AMD EPYC 9755).", "single points in r²SCAN, then r²SCAN+rVV10, then PBEsol, with the search for lower states, in our DFT code, 6 runs (105 atoms): 394 to 592 s each on 8 vCPUs (AMD EPYC 9755).", "single points in HSE06, then DD-PBE0, with the search for lower states, in our DFT code, 6 runs (105 atoms): 42 to 53 s each on one H100.", "relaxations of the film with the guest taken out, in r²SCAN at the searches' cutoff, in our DFT code, 2 runs (104 atoms): 870 to 1,447 s each on 4 vCPUs (AMD EPYC 9755)."]}